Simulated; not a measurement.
{"formula": "Rb4ZnBi2", "space_group": "R-3m", "property": "Bader charges", "method": {"name": "r²SCAN+rVV10, with Bader's analysis of the density", "program": "our DFT code", "known_error": "In our tests on over 100 crystals, our DFT code's and VASP's mean charges of an element differed by 0.01 e in the median, and by about 0.3 e at most, in perchlorates, where our DFT code's match a calculation with all the electrons."}, "notes": ["A Bader charge is not an oxidation state: in a salt it's usually smaller, and in an alloy it also counts how the atoms share the space.", "Our own script averages the atoms' charges, and gives any maximum of the density on a bond between two like atoms of a non-metal or metalloid to those atoms.", "The values leave out spin–orbit coupling.", "The remaining notes are on the crystal's structure and ground state.", "The ground state's two gaps alone don't show whether spin–orbit coupling has inverted the bands.", "Without spin–orbit coupling, the gap in r²SCAN+rVV10 of a compound of Pb, Bi or Po can be far wider than the real one, as it is in PbTe and Bi₂Te₃.", "With spin–orbit coupling a gap in r²SCAN+rVV10 is usually too narrow, unless the bands are inverted, so it needn't be nearer the real one than the gap without."], "structure": {"cell": {"a": 6.265, "c": 29.909}, "sites": [["Rb", "6c", 0, 0, 0.2085], ["Rb", "6c", 0, 0, 0.3745], ["Zn", "3a", 0, 0, 0], ["Bi", "6c", 0, 0, 0.0851]], "relaxed_in": "r²SCAN+rVV10", "starting_structure": "a calculated one from the Open Quantum Materials Database"}, "values": {"mean_charges_e": {"Rb": 0.72, "Zn": -0.15, "Bi": -1.37}, "mean_basin_volumes_Å3": {"Rb": 36.0, "Zn": 33.0, "Bi": 72.8}}, "ground_state": {"method": "r²SCAN+rVV10", "program": "our DFT code", "energy_above_hull_meV_per_atom": 10, "magnetic_order": "none"}, "notes_on_the_results": {"notes": ["The basins leave out 5% of the cell, where the density is under 0.001 electrons per bohr³.", "The remaining notes are on the crystal's structure and ground state.", "The crystal lies 10 meV per atom above another structure of this formula, one built by analogy with a form of K₄ZnBi₂, in space group C222_1."]}, "run_times": {"this_property": ["Our DFT code, r²SCAN+rVV10 single point with Bader charges (7 atoms, 108 k-points): 34 s on 4 vCPUs (Intel Xeon)."]}}